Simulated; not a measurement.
{"material": "WIr on InGaP₂(110)", "family": "metallic compounds on III–V and II–VI semiconductors", "design": {"semiconductor": "InGaP2", "face": "(110)", "contact": "WIr"}, "name": "WIr on InGaP₂(110)", "semiconductor": "InGaP2", "semiconductor_face": "(110)", "contact": "WIr", "contact_structure": "relaxed from COD 1523681", "contact_space_group": "Pmma", "spin": "none, so any magnetic order is left out", "terminating_element": null, "segregated_element": null, "method": "Periodic cells of alternating semiconductor and contact, each with two interfaces and its own orientation of the contact, which takes the strain. The learned potential PET-MAD chose each cell's endings and arrangement. Our DFT code then relaxed all but the semiconductor's middle in r²SCAN (PAW, 480 eV). A barrier joins r²SCAN's Fermi level to the bulk's HSE06 band edges through the electrostatic potential in that middle, with spin–orbit coupling in the valence edge. It and the interface energy are means of the cell's two interfaces. The interface energy is against the bulk semiconductor and the strained contact, whose strain energy is the learned potential's, at the chemical potentials given, which are in the middle of any range that is left free, and against the pure element for any added atoms. That with no reservoir has each cell at the potentials that favour it least, of those that the two crystals allow with the difference between the two mixed elements held as given. A relaxation has settled once its forces are under 0.12 eV/Å and the next step promises under 0.03 eV, or once they are under 0.35 eV/Å and two steps have gained under 0.03 eV.", "check_against_measurements": {"summary": "This method failed its comparison with measurements on such contacts. Against 47 published barriers of cleanly laid contacts on III–V crystals, nearly all pure metals and two on an antimony-covered face, it was 0.30 eV off (root mean square), and 0.19 eV too low on average. The difference between two contacts on one crystal was 0.22 eV off, which is worse than the 0.17 eV of predicting none, though the difference between two semiconductors under one metal did beat that. These compounds, the ordered alloys and interface energies are unchecked. So these values are this method's, and aren't known to be a real contact's.", "properties": {}}, "notes": ["every interface is clean and at 0 K; the search lets the outer 3 to 4 Å of each crystal mix, which for a reactive metal can take up most or all of the contact, as that may be only 11 Å thick", "the search is short and can miss the lowest arrangement, and the barriers have no image lowering or band bending", "the k-mesh is shifted to leave out the zone's centre, so states at a band's very edge aren't sampled; a negative barrier means that the Fermi level lies in the band, and its size is rough", "VASP supplied the band edges' small steps from the k-mesh to the true extrema, and the spin–orbit shift", "the two mixed elements' chemical potentials differ as the energies of formation of InP and GaP do, or as nearly as the contact allows", "InGaP₂ is an ordered crystal, which stands for the alloy with equal parts"], "caution": "Some of these results are doubtful; see the notes after them.", "electron_barrier_eV": 0.86, "hole_barrier_eV": 0.88, "hse06_band_gap_eV": 1.73, "interface_energy_J_per_m2": 1.0, "interface_energy_with_no_reservoir_J_per_m2": 1.35, "values_are": "means over the cells", "cells_without_a_result": 0, "barrier_standard_error_eV": 0.11, "barrier_standard_error_is": "from these cells' scatter", "chemical_potentials_against_the_elements_eV": {"In": -0.35, "Ga": -0.64, "P": -0.35, "W": -0.3, "Ir": -0.3}, "cells": [{"contact_face": "(101)", "contact_strains_percent": [3.5, -2.8], "area_angstrom2": 91.5, "formula": "Ga32In29Ir50P61W40", "electron_barrier_eV": 0.75, "hole_barrier_eV": 0.99, "interface_energy_J_per_m2": 0.82, "k_mesh": [4, 2, 1], "largest_force_eV_per_angstrom": 0.063, "relaxation_settled": true, "thickest_mixed_layer_angstrom": 0.0, "contact_atoms": 90, "contact_atoms_over_3.6_angstrom_from_the_semiconductors": 52, "structure_from_the_learned_potential": {"lattice_angstrom": [[4.002, 5.714, 0.0], [-12.006, 5.714, 0.0], [0.243, -3.814, 44.534]], "species": ["Ir", "Ir", "Ir", "Ir", "Ir", "W", "W", "W", "W", "W", "W", "W", "W", "W", "W", "Ir", "Ir", "Ir", "Ir", "Ir", "Ir", "Ir", "Ir", "Ir", "Ir", "P", "P", "P", "Ga", "P", "Ga", "In", "Ga", "Ga", "In", "P", "In", "In", "P", "In", "P", "P", "P", "P", "Ga", "Ga", "P", "Ga", "P", "Ga", "In", "In", "In", "In", "P", "P", "P", "P", "Ga", "P", "Ga", "P", "Ga", "P", "Ga", "P", "P", "In", "P", "In", "P", "In", "P", "In", "Ga", "P", "Ga", "P", "Ga", "P", "Ga", "P", "P", "In", "P", "In", "P", "In", "P", "In", "Ga", "P", "Ga", "P", "Ga", "P", "Ga", "P", "P", "In", "P", "In", "P", "In", "P", "In", "Ga", "P", "Ga", "P", "Ga", "P", "Ga", "P", "P", "P", "P", "P", "In", "In", "In", "In", "Ga", "P", "Ga", "Ga", "Ga", "P", "P", "P", "P", "P", "In", "P", "In", "In", "P", "In", "Ga", "Ga", "Ga", "P", "P", "Ga", "P", "P", "P", "Ir", "Ir", "Ir", "Ir", "Ir", "Ir", "Ir", "Ir", "Ir", "Ir", "W", "W", "W", "W", "W", "W", "W", "W", "W", "W", "Ir", "Ir", "Ir", "Ir", "Ir", "Ir", "Ir", "Ir", "Ir", "Ir", "W", "W", "W", "W", "W", "W", "W", "W", "W", "W", "Ir", "Ir", "Ir", "Ir", "Ir", "Ir", "Ir", "Ir", "Ir", "Ir", "W", "W", "W", "W", "W", "W", "W", "W", "W", "W", "Ir", "Ir", "Ir", "Ir", "Ir"], "cartesian_positions_angstrom": [[-4.596, 2.806, -18.794], [-7.782, 7.398, -18.785], [-6.187, 5.1, -18.78], [1.009, 6.24, -18.759], [2.61, 3.978, -18.751], [-10.274, 7.45, -17.667], [-3.103, 8.574, -17.675], [-8.689, 5.166, -17.664], [-1.516, 6.268, -17.648], [0.096, 4.005, -17.618], [-2.269, 2.605, -17.207], [-3.865, 4.887, -17.223], [-5.465, 7.206, -17.211], [-7.074, 9.472, -17.119], [3.391, 6.055, -17.106], [-4.915, 2.696, -16.009], [-8.016, 7.283, -15.988], [-6.403, 5.004, -15.975], [0.717, 6.195, -15.949], [2.371, 3.868, -15.949], [-4.745, 9.182, -15.634], [-10.288, 5.779, -15.562], [0.109, 2.338, -15.518], [-3.177, 6.862, -15.542], [-1.603, 4.568, -15.51], [-2.014, 2.149, -14.709], [-2.674, 8.892, -14.512], [-9.779, 7.772, -14.426], [-4.017, 4.709, -14.438], [-1.07, 6.646, -14.375], [-8.08, 10.537, -14.282], [-5.829, 7.094, -14.229], [0.597, 4.517, -14.134], [-8.296, 5.393, -14.034], [-2.023, 2.816, -12.135], [-3.988, 4.399, -12.056], [-2.063, 8.707, -11.992], [-5.92, 8.601, -11.949], [-7.984, 10.069, -11.95], [-9.85, 8.386, -11.892], [0.12, 4.183, -11.889], [-8.05, 4.596, -11.814], [-1.995, 7.001, -10.118], [-2.005, 1.29, -10.097], [0.022, 5.692, -10.045], [-4.005, 5.728, -10.029], [-5.972, 7.053, -9.949], [-8.026, 11.411, -9.988], [-10.012, 6.958, -9.88], [-7.974, 5.78, -9.828], [-2.003, 2.832, -8.04], [-1.968, 8.524, -8.041], [-10.04, 8.61, -7.965], [-5.985, 8.599, -7.965], [-3.99, 4.397, -8.041], [-0.031, 4.431, -8.019], [-8.014, 10.114, -7.996], [-7.958, 4.375, -7.948], [-8.004, 5.714, -6.003], [-6.003, 7.021, -6.003], [-4.002, 5.714, -6.003], [-2.001, 7.021, -6.003], [4.002, 5.714, -6.003], [-10.005, 7.021, -6.003], [0.0, 5.714, -6.003], [-2.001, 1.308, -6.003], [-8.004, 4.406, -4.002], [-6.003, 8.57, -4.002], [-4.002, 4.406, -4.002], [-6.003, 2.857, -4.002], [-8.004, 10.119, -4.002], [2.001, 2.857, -4.002], [0.0, 4.406, -4.002], [-2.001, 2.857, -4.002], [-8.004, 5.714, -2.001], [-6.003, 7.021, -2.001], [-4.002, 5.714, -2.001], [-2.001, 7.021, -2.001], [4.002, 5.714, -2.001], [-10.005, 7.021, -2.001], [0.0, 5.714, -2.001], [-2.001, 1.308, -2.001], [-8.004, 4.406, 0.0], [-6.003, 8.57, 0.0], [-4.002, 4.406, 0.0], [-6.003, 2.857, 0.0], [-8.004, 10.119, 0.0], [2.001, 2.857, 0.0], [0.0, 4.406, 0.0], [-2.001, 2.857, 0.0], [-8.004, 5.714, 2.001], [-6.003, 7.021, 2.001], [-4.002, 5.714, 2.001], [-2.001, 7.021, 2.001], [4.002, 5.714, 2.001], [-10.005, 7.021, 2.001], [0.0, 5.714, 2.001], [-2.001, 1.308, 2.001], [-8.004, 4.406, 4.002], [-6.003, 8.57, 4.002], [-4.002, 4.406, 4.002], [-6.003, 2.857, 4.002], [-8.004, 10.119, 4.002], [2.001, 2.857, 4.002], [0.0, 4.406, 4.002], [-2.001, 2.857, 4.002], [-8.004, 5.714, 6.003], [-6.003, 7.021, 6.003], [-4.002, 5.714, 6.003], [-2.001, 7.021, 6.003], [4.002, 5.714, 6.003], [-10.005, 7.021, 6.003], [0.0, 5.714, 6.003], [-2.001, 1.308, 6.003], [-7.988, 10.074, 7.947], [-0.001, 4.378, 7.98], [-4.046, 4.429, 8.002], [-7.988, 4.408, 8.035], [-2.044, 2.902, 7.956], [-5.975, 8.551, 8.02], [-10.0, 8.544, 8.026], [-2.007, 8.541, 8.036], [-8.049, 11.449, 9.844], [-2.033, 1.258, 9.875], [-0.013, 5.655, 9.97], [-4.007, 5.728, 10.002], [-7.964, 5.702, 10.045], [-10.0, 6.959, 10.042], [-2.009, 6.972, 10.055], [-5.999, 7.053, 10.098], [-3.984, 4.191, 11.797], [-8.162, 10.232, 11.814], [-1.951, 2.726, 11.868], [0.03, 4.312, 11.928], [-6.071, 8.752, 11.983], [-9.98, 8.483, 12.058], [-7.929, 4.432, 12.084], [-2.024, 8.457, 12.112], [3.542, 5.36, 13.996], [-3.734, 4.408, 14.083], [0.022, 5.352, 14.068], [-5.188, 6.611, 14.3], [-1.359, 7.296, 14.322], [-7.795, 5.137, 14.387], [-2.024, 2.052, 14.362], [-6.759, 8.897, 14.461], [-9.849, 7.68, 14.608], [-10.237, 5.292, 15.404], [0.049, 1.762, 15.43], [-4.648, 8.669, 15.516], [-3.114, 6.373, 15.515], [-1.542, 4.049, 15.545], [1.773, 5.953, 15.836], [-3.855, 2.566, 15.874], [-8.568, 9.364, 15.876], [-6.91, 7.12, 15.928], [-5.43, 4.873, 15.973], [0.771, 3.776, 17.005], [-2.36, 8.355, 17.062], [-0.751, 6.059, 17.051], [-7.971, 4.936, 17.13], [-9.563, 7.227, 17.129], [-7.935, 11.538, 17.543], [-6.327, 9.278, 17.573], [-3.157, 4.689, 17.587], [-1.568, 2.368, 17.591], [-4.742, 6.959, 17.617], [1.56, 5.848, 18.658], [-8.845, 9.304, 18.68], [-4.052, 2.438, 18.692], [-7.248, 7.023, 18.711], [-5.657, 4.72, 18.736], [0.794, 2.182, 19.173], [-0.798, 4.455, 19.162], [-2.396, 6.748, 19.181], [-3.999, 9.029, 19.203], [-9.611, 5.607, 19.211], [-1.732, 2.194, 20.328], [-3.325, 4.483, 20.337], [-4.924, 6.773, 20.349], [-6.532, 9.06, 20.339], [-8.133, 11.345, 20.323], [1.505, 4.255, 20.835], [-0.091, 6.538, 20.83], [-5.698, 3.112, 20.854], [-7.305, 5.411, 20.858], [-8.904, 7.696, 20.847], [0.589, 1.996, 21.981], [-1.009, 4.281, 21.972], [-2.608, 6.57, 21.98], [-4.21, 8.862, 21.989], [-9.815, 5.434, 21.993], [2.22, 6.295, 22.459], [-3.382, 2.869, 22.458], [-4.983, 5.158, 22.471], [-6.583, 7.45, 22.478], [-8.183, 9.733, 22.47], [-0.294, 6.323, 23.6], [-1.896, 8.615, 23.611], [-7.503, 5.197, 23.62], [-9.102, 7.477, 23.619], [1.308, 4.035, 23.608], [-1.06, 2.67, 24.113], [-2.667, 4.959, 24.108], [-4.265, 7.254, 24.114], [-5.863, 9.535, 24.126], [-11.465, 6.1, 24.132], [2.016, 6.124, 25.242], [-3.586, 2.698, 25.238], [-5.192, 4.999, 25.256], [-6.793, 7.272, 25.288], [-8.383, 9.549, 25.278]]}, "structure_relaxed_in_r2scan": {"lattice_angstrom": [[4.002, 5.714, 0.0], [-12.006, 5.714, 0.0], [0.268, -3.822, 44.52]], "species": ["Ir", "Ir", "Ir", "Ir", "Ir", "W", "W", "W", "W", "W", "W", "W", "W", "W", "W", "Ir", "Ir", "Ir", "Ir", "Ir", "Ir", "Ir", "Ir", "Ir", "Ir", "P", "P", "P", "Ga", "P", "Ga", "In", "Ga", "Ga", "In", "P", "In", "In", "P", "In", "P", "P", "P", "P", "Ga", "Ga", "P", "Ga", "P", "Ga", "In", "In", "In", "In", "P", "P", "P", "P", "Ga", "P", "Ga", "P", "Ga", "P", "Ga", "P", "P", "In", "P", "In", "P", "In", "P", "In", "Ga", "P", "Ga", "P", "Ga", "P", "Ga", "P", "P", "In", "P", "In", "P", "In", "P", "In", "Ga", "P", "Ga", "P", "Ga", "P", "Ga", "P", "P", "In", "P", "In", "P", "In", "P", "In", "Ga", "P", "Ga", "P", "Ga", "P", "Ga", "P", "P", "P", "P", "P", "In", "In", "In", "In", "Ga", "P", "Ga", "Ga", "Ga", "P", "P", "P", "P", "P", "In", "P", "In", "In", "P", "In", "Ga", "Ga", "Ga", "P", "P", "Ga", "P", "P", "P", "Ir", "Ir", "Ir", "Ir", "Ir", "Ir", "Ir", "Ir", "Ir", "Ir", "W", "W", "W", "W", "W", "W", "W", "W", "W", "W", "Ir", "Ir", "Ir", "Ir", "Ir", "Ir", "Ir", "Ir", "Ir", "Ir", "W", "W", "W", "W", "W", "W", "W", "W", "W", "W", "Ir", "Ir", "Ir", "Ir", "Ir", "Ir", "Ir", "Ir", "Ir", "Ir", "W", "W", "W", "W", "W", "W", "W", "W", "W", "W", "Ir", "Ir", "Ir", "Ir", "Ir"], "cartesian_positions_angstrom": [[-4.587, 2.834, -18.811], [-7.783, 7.422, -18.795], [-6.18, 5.126, -18.804], [1.01, 6.261, -18.778], [2.616, 3.993, -18.778], [-10.246, 7.474, -17.716], [-3.068, 8.603, -17.685], [-8.657, 5.188, -17.669], [-1.497, 6.298, -17.663], [0.104, 4.027, -17.632], [-2.266, 2.618, -17.173], [-3.87, 4.88, -17.196], [-5.47, 7.19, -17.172], [-7.082, 9.47, -17.08], [3.351, 6.052, -17.081], [-4.907, 2.69, -15.993], [-8.02, 7.27, -15.991], [-6.401, 4.985, -15.971], [0.712, 6.187, -15.94], [2.368, 3.844, -15.943], [-4.754, 9.183, -15.664], [-10.305, 5.788, -15.583], [0.1, 2.333, -15.563], [-3.159, 6.872, -15.599], [-1.595, 4.588, -15.556], [-1.964, 2.049, -14.686], [-2.684, 8.874, -14.49], [-9.799, 7.757, -14.396], [-4.032, 4.722, -14.454], [-1.064, 6.639, -14.327], [-8.077, 10.51, -14.283], [-5.854, 7.101, -14.222], [0.581, 4.488, -14.142], [-8.281, 5.4, -14.061], [-2.052, 2.792, -12.164], [-3.998, 4.41, -12.064], [-2.062, 8.693, -11.999], [-5.926, 8.586, -11.93], [-7.985, 10.076, -11.943], [-9.844, 8.38, -11.882], [0.103, 4.149, -11.898], [-8.062, 4.596, -11.83], [-1.997, 7.004, -10.111], [-2.013, 1.285, -10.101], [0.016, 5.679, -10.065], [-4.004, 5.725, -10.038], [-5.976, 7.046, -9.924], [-8.024, 11.416, -9.99], [-10.011, 6.957, -9.87], [-7.977, 5.774, -9.838], [-2.009, 2.826, -8.056], [-1.965, 8.522, -8.051], [-10.045, 8.611, -7.972], [-5.989, 8.604, -7.963], [-3.99, 4.402, -8.036], [-0.036, 4.432, -8.019], [-8.017, 10.118, -7.992], [-7.958, 4.375, -7.947], [-8.004, 5.714, -6.003], [-6.003, 7.021, -6.003], [-4.002, 5.714, -6.003], [-2.001, 7.021, -6.003], [4.002, 5.714, -6.003], [-10.005, 7.021, -6.003], [0.0, 5.714, -6.003], [-2.001, 1.308, -6.003], [-8.004, 4.406, -4.002], [-6.003, 8.57, -4.002], [-4.002, 4.406, -4.002], [-6.003, 2.857, -4.002], [-8.004, 10.119, -4.002], [2.001, 2.857, -4.002], [0.0, 4.406, -4.002], [-2.001, 2.857, -4.002], [-8.004, 5.714, -2.001], [-6.003, 7.021, -2.001], [-4.002, 5.714, -2.001], [-2.001, 7.021, -2.001], [4.002, 5.714, -2.001], [-10.005, 7.021, -2.001], [0.0, 5.714, -2.001], [-2.001, 1.308, -2.001], [-8.004, 4.406, 0.0], [-6.003, 8.57, 0.0], [-4.002, 4.406, 0.0], [-6.003, 2.857, 0.0], [-8.004, 10.119, 0.0], [2.001, 2.857, 0.0], [0.0, 4.406, 0.0], [-2.001, 2.857, 0.0], [-8.004, 5.714, 2.001], [-6.003, 7.021, 2.001], [-4.002, 5.714, 2.001], [-2.001, 7.021, 2.001], [4.002, 5.714, 2.001], [-10.005, 7.021, 2.001], [0.0, 5.714, 2.001], [-2.001, 1.308, 2.001], [-8.004, 4.406, 4.002], [-6.003, 8.57, 4.002], [-4.002, 4.406, 4.002], [-6.003, 2.857, 4.002], [-8.004, 10.119, 4.002], [2.001, 2.857, 4.002], [0.0, 4.406, 4.002], [-2.001, 2.857, 4.002], [-8.004, 5.714, 6.003], [-6.003, 7.021, 6.003], [-4.002, 5.714, 6.003], [-2.001, 7.021, 6.003], [4.002, 5.714, 6.003], [-10.005, 7.021, 6.003], [0.0, 5.714, 6.003], [-2.001, 1.308, 6.003], [-7.989, 10.08, 7.947], [-0.004, 4.378, 7.979], [-4.05, 4.438, 8.005], [-7.985, 4.411, 8.032], [-2.053, 2.905, 7.961], [-5.974, 8.55, 8.028], [-10.001, 8.543, 8.038], [-2.006, 8.538, 8.048], [-8.048, 11.461, 9.846], [-2.041, 1.259, 9.863], [-0.015, 5.645, 9.985], [-4.01, 5.733, 10.016], [-7.962, 5.701, 10.052], [-9.996, 6.965, 10.041], [-2.005, 6.975, 10.059], [-6.003, 7.064, 10.095], [-3.989, 4.197, 11.808], [-8.162, 10.258, 11.819], [-1.957, 2.721, 11.857], [0.021, 4.312, 11.95], [-6.076, 8.752, 11.998], [-9.97, 8.492, 12.054], [-7.938, 4.434, 12.091], [-2.027, 8.454, 12.124], [3.556, 5.399, 14.005], [-3.692, 4.45, 14.087], [0.05, 5.362, 14.095], [-5.191, 6.613, 14.269], [-1.347, 7.28, 14.311], [-7.813, 5.174, 14.381], [-2.011, 2.056, 14.336], [-6.753, 8.917, 14.448], [-9.875, 7.715, 14.58], [-10.253, 5.29, 15.452], [0.052, 1.766, 15.46], [-4.663, 8.661, 15.58], [-3.121, 6.379, 15.532], [-1.524, 4.023, 15.571], [1.778, 5.971, 15.86], [-3.852, 2.586, 15.864], [-8.576, 9.369, 15.867], [-6.915, 7.134, 15.931], [-5.441, 4.892, 15.962], [0.797, 3.78, 16.956], [-2.343, 8.363, 17.033], [-0.765, 6.061, 17.034], [-7.962, 4.938, 17.097], [-9.567, 7.227, 17.114], [-7.941, 11.511, 17.574], [-6.366, 9.264, 17.586], [-3.171, 4.692, 17.592], [-1.617, 2.349, 17.638], [-4.772, 6.929, 17.652], [1.554, 5.833, 18.689], [-8.851, 9.288, 18.708], [-4.056, 2.423, 18.7], [-7.261, 6.996, 18.736], [-5.654, 4.7, 18.747], [0.796, 2.199, 19.159], [-0.795, 4.465, 19.131], [-2.394, 6.761, 19.17], [-4.003, 9.042, 19.178], [-9.609, 5.613, 19.19], [-1.737, 2.21, 20.322], [-3.32, 4.493, 20.311], [-4.919, 6.787, 20.338], [-6.531, 9.065, 20.321], [-8.125, 11.356, 20.31], [1.508, 4.245, 20.857], [-0.092, 6.526, 20.842], [-5.7, 3.1, 20.876], [-7.288, 5.392, 20.874], [-8.908, 7.684, 20.875], [0.594, 1.985, 21.974], [-0.997, 4.272, 21.967], [-2.6, 6.558, 21.977], [-4.198, 8.85, 21.981], [-9.806, 5.42, 21.986], [2.232, 6.304, 22.46], [-3.371, 2.882, 22.453], [-4.97, 5.168, 22.47], [-6.575, 7.457, 22.478], [-8.167, 9.745, 22.462], [-0.27, 6.334, 23.564], [-1.88, 8.625, 23.577], [-7.476, 5.203, 23.586], [-9.08, 7.487, 23.59], [1.326, 4.04, 23.577], [-1.039, 2.66, 24.111], [-2.656, 4.948, 24.119], [-4.244, 7.238, 24.126], [-5.848, 9.511, 24.126], [-11.443, 6.095, 24.126], [2.039, 6.116, 25.25], [-3.566, 2.688, 25.244], [-5.17, 4.982, 25.275], [-6.778, 7.259, 25.307], [-8.37, 9.533, 25.284]]}}, {"contact_face": "(001)", "contact_strains_percent": [4.5, -1.3], "area_angstrom2": 114.3, "formula": "Ga40In36Ir54P78W36", "electron_barrier_eV": 0.97, "hole_barrier_eV": 0.76, "interface_energy_J_per_m2": 1.19, "k_mesh": [4, 2, 1], "largest_force_eV_per_angstrom": 0.073, "relaxation_settled": true, "thickest_mixed_layer_angstrom": 1.7, "contact_atoms": 90, "contact_atoms_over_3.6_angstrom_from_the_semiconductors": 42, "structure_from_the_learned_potential": {"lattice_angstrom": [[-8.004, 5.714, 0.0], [-4.002, -11.427, 0.0], [0.199, 1.529, 41.755]], "species": ["W", "W", "W", "W", "W", "W", "W", "W", "W", "Ir", "Ir", "Ir", "Ir", "Ir", "Ir", "Ir", "Ir", "Ir", "Ir", "Ir", "Ir", "Ir", "Ir", "Ir", "Ir", "P", "Ir", "P", "P", "Ir", "P", "P", "P", "P", "Ga", "Ga", "Ga", "Ga", "Ga", "In", "In", "In", "In", "In", "P", "P", "P", "P", "P", "P", "P", "P", "P", "P", "Ga", "Ga", "Ga", "Ga", "Ga", "In", "In", "In", "In", "In", "P", "P", "P", "P", "P", "Ga", "P", "Ga", "P", "Ga", "P", "Ga", "P", "Ga", "P", "P", "In", "P", "In", "P", "In", "P", "In", "P", "In", "Ga", "P", "Ga", "P", "Ga", "P", "Ga", "P", "Ga", "P", "P", "In", "P", "In", "P", "In", "P", "In", "P", "In", "Ga", "P", "Ga", "P", "Ga", "P", "Ga", "P", "Ga", "P", "P", "In", "P", "In", "P", "In", "P", "In", "P", "In", "Ga", "P", "Ga", "P", "Ga", "P", "Ga", "P", "Ga", "P", "P", "P", "P", "P", "In", "In", "P", "In", "In", "In", "Ga", "Ga", "Ga", "P", "P", "Ga", "P", "P", "Ga", "P", "P", "In", "P", "In", "P", "P", "In", "In", "In", "P", "In", "P", "P", "Ir", "Ga", "Ga", "Ga", "Ga", "Ga", "P", "P", "Ir", "Ir", "P", "Ir", "Ir", "Ir", "Ir", "Ir", "Ir", "P", "Ir", "Ir", "Ir", "Ir", "Ir", "Ir", "Ir", "Ir", "Ir", "W", "W", "W", "W", "W", "W", "W", "W", "W", "W", "W", "W", "W", "W", "W", "W", "W", "W", "Ir", "Ir", "Ir", "Ir", "Ir", "Ir", "Ir", "Ir", "Ir", "Ir", "Ir", "Ir", "Ir", "Ir", "Ir", "Ir", "Ir", "Ir", "W", "W", "W", "W", "W", "W", "W", "W", "W"], "cartesian_positions_angstrom": [[-6.176, 0.853, -17.776], [-7.479, 3.387, -17.757], [-4.821, -1.673, -17.777], [-6.145, -8.681, -17.707], [-3.487, -4.278, -17.744], [-8.858, -3.599, -17.706], [-7.496, -6.124, -17.691], [-0.854, 0.236, -17.686], [-10.153, -1.034, -17.668], [-2.231, -2.012, -17.226], [-8.736, 1.202, -17.141], [-6.135, -3.893, -17.107], [-7.503, -1.371, -17.114], [-3.484, 0.55, -17.09], [-4.918, 3.09, -16.998], [-4.799, -6.411, -16.939], [-10.225, -5.796, -16.871], [-3.526, -9.002, -16.789], [-5.466, -0.43, -15.464], [-4.128, -2.943, -15.434], [-6.933, -7.409, -15.408], [-8.494, 4.329, -15.37], [-7.999, -4.81, -15.343], [-2.521, -5.233, -15.341], [-9.358, -2.193, -15.205], [-4.304, 1.669, -15.155], [-6.774, 1.955, -15.133], [-4.778, -7.955, -15.086], [-6.242, 4.153, -15.014], [-1.887, 1.362, -14.95], [-7.118, -1.91, -14.906], [-10.212, -4.277, -14.834], [-1.966, -3.087, -14.628], [-6.101, -3.758, -14.425], [-3.281, -0.699, -14.224], [-8.304, 0.238, -14.011], [-3.627, -6.429, -13.65], [-8.429, -6.442, -13.608], [-0.056, 0.284, -13.586], [-6.269, 2.469, -12.407], [-6.051, -8.986, -12.345], [-9.88, -2.763, -12.206], [-5.997, -2.752, -11.98], [-1.915, -2.771, -11.966], [-3.945, -1.272, -11.96], [-7.994, -1.109, -11.918], [-7.882, 4.467, -11.806], [-8.1, -7.529, -11.677], [-4.124, -7.332, -11.645], [-9.928, -4.403, -10.155], [-6.032, -4.456, -10.077], [-6.028, 1.289, -10.083], [-2.008, -4.428, -10.035], [-1.972, 1.259, -10.035], [-8.019, -5.82, -9.978], [-3.991, 0.008, -9.969], [-4.015, -5.732, -9.92], [-7.95, 5.732, -9.872], [-7.997, 0.002, -9.871], [-9.991, -2.899, -8.07], [-5.988, 2.831, -8.057], [-5.998, -8.59, -8.05], [-6.011, -2.895, -8.036], [-2.012, -2.852, -8.021], [-4.024, -1.32, -7.994], [-7.995, -7.04, -7.956], [-3.99, -7.042, -7.955], [-8.007, -1.341, -7.948], [-7.982, 4.386, -7.945], [-8.004, -5.714, -6.003], [-6.003, 1.308, -6.003], [-8.004, 0.0, -6.003], [-10.005, -4.406, -6.003], [-4.002, -5.714, -6.003], [-2.001, 1.308, -6.003], [-4.002, 0.0, -6.003], [-6.003, -4.406, -6.003], [0.0, 0.0, -6.003], [-2.001, -4.406, -6.003], [-8.004, -7.021, -4.002], [-6.003, 2.857, -4.002], [-8.004, -1.308, -4.002], [-10.005, -2.857, -4.002], [-4.002, -7.021, -4.002], [-6.003, -8.57, -4.002], [-4.002, -1.308, -4.002], [-6.003, -2.857, -4.002], [-8.004, 4.406, -4.002], [-2.001, -2.857, -4.002], [-8.004, -5.714, -2.001], [-6.003, 1.308, -2.001], [-8.004, 0.0, -2.001], [-10.005, -4.406, -2.001], [-4.002, -5.714, -2.001], [-2.001, 1.308, -2.001], [-4.002, 0.0, -2.001], [-6.003, -4.406, -2.001], [0.0, 0.0, -2.001], [-2.001, -4.406, -2.001], [-8.004, -7.021, 0.0], [-6.003, 2.857, 0.0], [-8.004, -1.308, 0.0], [-10.005, -2.857, 0.0], [-4.002, -7.021, 0.0], [-6.003, -8.57, 0.0], [-4.002, -1.308, 0.0], [-6.003, -2.857, 0.0], [-8.004, 4.406, 0.0], [-2.001, -2.857, 0.0], [-8.004, -5.714, 2.001], [-6.003, 1.308, 2.001], [-8.004, 0.0, 2.001], [-10.005, -4.406, 2.001], [-4.002, -5.714, 2.001], [-2.001, 1.308, 2.001], [-4.002, 0.0, 2.001], [-6.003, -4.406, 2.001], [0.0, 0.0, 2.001], [-2.001, -4.406, 2.001], [-8.004, -7.021, 4.002], [-6.003, 2.857, 4.002], [-8.004, -1.308, 4.002], [-10.005, -2.857, 4.002], [-4.002, -7.021, 4.002], [-6.003, -8.57, 4.002], [-4.002, -1.308, 4.002], [-6.003, -2.857, 4.002], [-8.004, 4.406, 4.002], [-2.001, -2.857, 4.002], [-8.004, -5.714, 6.003], [-6.003, 1.308, 6.003], [-8.004, 0.0, 6.003], [-10.005, -4.406, 6.003], [-4.002, -5.714, 6.003], [-2.001, 1.308, 6.003], [-4.002, 0.0, 6.003], [-6.003, -4.406, 6.003], [0.0, 0.0, 6.003], [-2.001, -4.406, 6.003], [-8.021, -1.371, 7.892], [-4.037, -1.354, 7.964], [-8.012, 4.363, 7.965], [-3.983, -6.993, 7.992], [-5.996, -8.524, 7.963], [-5.956, 2.891, 7.966], [-7.98, -6.965, 8.106], [-2.028, -2.872, 8.022], [-10.025, -2.9, 8.065], [-6.029, -2.942, 8.118], [-8.11, -0.019, 9.792], [-4.01, -0.018, 9.909], [-7.979, 5.671, 9.926], [-6.044, 1.216, 9.864], [-1.992, 1.271, 9.904], [-3.98, -5.663, 9.969], [-10.012, -4.482, 10.088], [-2.015, -4.298, 10.117], [-7.984, -5.728, 10.243], [-5.987, -4.38, 10.266], [-8.187, -1.551, 11.553], [-6.004, 2.827, 11.738], [-3.891, -7.169, 11.786], [-6.075, -8.547, 11.839], [-4.057, -1.116, 11.982], [-7.933, 4.584, 12.14], [-2.059, -2.657, 12.237], [-6.038, -2.688, 12.314], [-10.022, -3.256, 12.33], [-8.087, -7.071, 12.342], [-8.736, 0.349, 13.111], [-3.295, -5.87, 13.449], [-1.692, 1.202, 13.794], [-7.683, 2.687, 13.869], [-10.796, -6.275, 14.185], [-4.604, -0.317, 14.298], [-7.234, -4.568, 14.71], [-6.019, -7.183, 14.801], [-8.532, -1.951, 14.843], [-5.693, 2.144, 14.866], [-3.703, -2.923, 14.911], [-8.455, -6.748, 14.885], [-9.847, -4.122, 14.945], [-4.074, -9.445, 14.998], [-4.678, -5.022, 15.125], [-5.951, -2.435, 15.122], [-3.398, 2.046, 15.159], [-7.055, 0.146, 15.197], [-3.324, -7.354, 15.242], [-2.148, -0.457, 15.303], [-1.111, -2.599, 15.515], [-6.644, 3.644, 16.62], [-11.908, -5.233, 16.757], [-2.627, -3.939, 16.827], [-5.299, -8.449, 16.9], [-9.294, -0.719, 16.916], [-4.019, -1.453, 16.928], [-7.977, -3.343, 16.965], [-6.631, -5.858, 16.97], [-5.278, 1.135, 16.971], [-9.311, -5.586, 17.503], [-7.984, -8.02, 17.539], [-6.63, -1.11, 17.583], [-2.669, 0.809, 17.578], [-3.95, -6.157, 17.59], [-7.971, 1.407, 17.572], [-5.316, -3.655, 17.604], [-10.595, -3.009, 17.597], [-1.304, -1.616, 17.684], [-7.312, -4.598, 19.265], [-5.966, 2.422, 19.188], [-5.962, -7.145, 19.253], [-4.632, -0.164, 19.274], [-4.613, -9.689, 19.218], [-8.646, -2.029, 19.251], [-3.316, -2.719, 19.229], [-7.244, 4.939, 19.207], [-1.973, -5.218, 19.251], [-5.977, -2.384, 19.972], [-8.631, -6.807, 19.941], [-4.638, -4.928, 19.978], [-3.299, 2.095, 19.941], [-3.303, -7.456, 19.963], [-7.311, 0.193, 19.926], [-1.964, -0.452, 19.96], [-9.965, -4.272, 19.954], [-8.625, 2.72, 19.93], [-7.988, -3.325, 21.689], [-6.622, 3.677, 21.628], [-6.634, -5.868, 21.687], [-5.312, 1.137, 21.614], [-5.284, -8.387, 21.672], [-9.322, -0.788, 21.682], [-3.965, -1.43, 21.635], [-3.952, -10.926, 21.658], [-2.637, -3.972, 21.659], [-5.313, -3.642, 22.379], [-7.976, -8.065, 22.37], [-3.967, -6.176, 22.454], [-2.634, 0.832, 22.316], [-10.658, -3.003, 22.419], [-6.65, -1.106, 22.359], [-1.282, -1.742, 22.339], [-9.311, -5.533, 22.383], [-7.988, 1.458, 22.332]]}, "structure_relaxed_in_r2scan": {"lattice_angstrom": [[-8.004, 5.714, 0.0], [-4.002, -11.427, 0.0], [0.194, 1.516, 41.744]], "species": ["W", "W", "W", "W", "W", "W", "W", "W", "W", "Ir", "Ir", "Ir", "Ir", "Ir", "Ir", "Ir", "Ir", "Ir", "Ir", "Ir", "Ir", "Ir", "Ir", "Ir", "Ir", "P", "Ir", "P", "P", "Ir", "P", "P", "P", "P", "Ga", "Ga", "Ga", "Ga", "Ga", "In", "In", "In", "In", "In", "P", "P", "P", "P", "P", "P", "P", "P", "P", "P", "Ga", "Ga", "Ga", "Ga", "Ga", "In", "In", "In", "In", "In", "P", "P", "P", "P", "P", "Ga", "P", "Ga", "P", "Ga", "P", "Ga", "P", "Ga", "P", "P", "In", "P", "In", "P", "In", "P", "In", "P", "In", "Ga", "P", "Ga", "P", "Ga", "P", "Ga", "P", "Ga", "P", "P", "In", "P", "In", "P", "In", "P", "In", "P", "In", "Ga", "P", "Ga", "P", "Ga", "P", "Ga", "P", "Ga", "P", "P", "In", "P", "In", "P", "In", "P", "In", "P", "In", "Ga", "P", "Ga", "P", "Ga", "P", "Ga", "P", "Ga", "P", "P", "P", "P", "P", "In", "In", "P", "In", "In", "In", "Ga", "Ga", "Ga", "P", "P", "Ga", "P", "P", "Ga", "P", "P", "In", "P", "In", "P", "P", "In", "In", "In", "P", "In", "P", "P", "Ir", "Ga", "Ga", "Ga", "Ga", "Ga", "P", "P", "Ir", "Ir", "P", "Ir", "Ir", "Ir", "Ir", "Ir", "Ir", "P", "Ir", "Ir", "Ir", "Ir", "Ir", "Ir", "Ir", "Ir", "Ir", "W", "W", "W", "W", "W", "W", "W", "W", "W", "W", "W", "W", "W", "W", "W", "W", "W", "W", "Ir", "Ir", "Ir", "Ir", "Ir", "Ir", "Ir", "Ir", "Ir", "Ir", "Ir", "Ir", "Ir", "Ir", "Ir", "Ir", "Ir", "Ir", "W", "W", "W", "W", "W", "W", "W", "W", "W"], "cartesian_positions_angstrom": [[-6.175, 0.849, -17.749], [-7.486, 3.407, -17.754], [-4.832, -1.669, -17.724], [-6.154, -8.657, -17.699], [-3.498, -4.24, -17.735], [-8.876, -3.579, -17.696], [-7.509, -6.113, -17.671], [-0.861, 0.22, -17.664], [-10.163, -0.99, -17.638], [-2.23, -1.994, -17.173], [-8.753, 1.228, -17.115], [-6.154, -3.892, -17.068], [-7.53, -1.357, -17.106], [-3.508, 0.569, -17.075], [-4.888, 3.11, -16.949], [-4.8, -6.386, -16.938], [-10.247, -5.785, -16.86], [-3.507, -9.007, -16.801], [-5.509, -0.426, -15.42], [-4.15, -2.91, -15.403], [-6.93, -7.351, -15.379], [-8.444, 4.337, -15.341], [-8.045, -4.806, -15.333], [-2.551, -5.228, -15.323], [-9.388, -2.183, -15.181], [-4.339, 1.609, -15.101], [-6.767, 1.97, -15.154], [-4.805, -8.02, -15.153], [-6.205, 4.157, -15.02], [-1.954, 1.352, -14.907], [-7.139, -1.921, -14.894], [-10.239, -4.269, -14.828], [-1.983, -3.035, -14.717], [-6.125, -3.769, -14.457], [-3.329, -0.711, -14.187], [-8.325, 0.219, -14.072], [-3.7, -6.476, -13.705], [-8.441, -6.436, -13.612], [-0.06, 0.328, -13.6], [-6.218, 2.529, -12.38], [-6.019, -9.005, -12.32], [-9.87, -2.757, -12.255], [-5.998, -2.759, -11.989], [-1.921, -2.783, -11.972], [-3.942, -1.285, -11.925], [-7.979, -1.112, -11.94], [-7.896, 4.463, -11.833], [-8.058, -7.508, -11.68], [-4.107, -7.341, -11.658], [-9.934, -4.408, -10.183], [-6.025, -4.46, -10.087], [-6.02, 1.287, -10.085], [-1.99, -4.445, -10.046], [-1.97, 1.252, -10.017], [-8.018, -5.817, -9.976], [-3.983, 0.003, -9.942], [-4.008, -5.743, -9.934], [-7.947, 5.716, -9.879], [-7.979, -0.02, -9.881], [-9.993, -2.912, -8.088], [-5.985, 2.829, -8.056], [-5.991, -8.583, -8.044], [-6.015, -2.904, -8.044], [-2.01, -2.861, -8.033], [-4.027, -1.333, -7.982], [-7.995, -7.039, -7.956], [-3.982, -7.042, -7.958], [-8.01, -1.35, -7.949], [-7.982, 4.379, -7.945], [-8.004, -5.714, -6.003], [-6.003, 1.308, -6.003], [-8.004, 0.0, -6.003], [-10.005, -4.406, -6.003], [-4.002, -5.714, -6.003], [-2.001, 1.308, -6.003], [-4.002, 0.0, -6.003], [-6.003, -4.406, -6.003], [0.0, 0.0, -6.003], [-2.001, -4.406, -6.003], [-8.004, -7.021, -4.002], [-6.003, 2.857, -4.002], [-8.004, -1.308, -4.002], [-10.005, -2.857, -4.002], [-4.002, -7.021, -4.002], [-6.003, -8.57, -4.002], [-4.002, -1.308, -4.002], [-6.003, -2.857, -4.002], [-8.004, 4.406, -4.002], [-2.001, -2.857, -4.002], [-8.004, -5.714, -2.001], [-6.003, 1.308, -2.001], [-8.004, 0.0, -2.001], [-10.005, -4.406, -2.001], [-4.002, -5.714, -2.001], [-2.001, 1.308, -2.001], [-4.002, 0.0, -2.001], [-6.003, -4.406, -2.001], [0.0, 0.0, -2.001], [-2.001, -4.406, -2.001], [-8.004, -7.021, 0.0], [-6.003, 2.857, 0.0], [-8.004, -1.308, 0.0], [-10.005, -2.857, 0.0], [-4.002, -7.021, 0.0], [-6.003, -8.57, 0.0], [-4.002, -1.308, 0.0], [-6.003, -2.857, 0.0], [-8.004, 4.406, 0.0], [-2.001, -2.857, 0.0], [-8.004, -5.714, 2.001], [-6.003, 1.308, 2.001], [-8.004, 0.0, 2.001], [-10.005, -4.406, 2.001], [-4.002, -5.714, 2.001], [-2.001, 1.308, 2.001], [-4.002, 0.0, 2.001], [-6.003, -4.406, 2.001], [0.0, 0.0, 2.001], [-2.001, -4.406, 2.001], [-8.004, -7.021, 4.002], [-6.003, 2.857, 4.002], [-8.004, -1.308, 4.002], [-10.005, -2.857, 4.002], [-4.002, -7.021, 4.002], [-6.003, -8.57, 4.002], [-4.002, -1.308, 4.002], [-6.003, -2.857, 4.002], [-8.004, 4.406, 4.002], [-2.001, -2.857, 4.002], [-8.004, -5.714, 6.003], [-6.003, 1.308, 6.003], [-8.004, 0.0, 6.003], [-10.005, -4.406, 6.003], [-4.002, -5.714, 6.003], [-2.001, 1.308, 6.003], [-4.002, 0.0, 6.003], [-6.003, -4.406, 6.003], [0.0, 0.0, 6.003], [-2.001, -4.406, 6.003], [-8.01, -1.367, 7.895], [-4.029, -1.36, 7.959], [-8.006, 4.375, 7.973], [-3.982, -7.002, 7.984], [-5.999, -8.536, 7.98], [-5.959, 2.886, 7.977], [-7.981, -6.972, 8.103], [-2.014, -2.868, 8.01], [-10.014, -2.895, 8.065], [-6.022, -2.948, 8.128], [-8.088, -0.038, 9.813], [-3.993, -0.024, 9.899], [-7.957, 5.702, 9.923], [-6.027, 1.209, 9.876], [-1.987, 1.282, 9.946], [-3.985, -5.672, 9.957], [-9.993, -4.456, 10.097], [-1.998, -4.307, 10.096], [-7.982, -5.736, 10.239], [-5.988, -4.382, 10.276], [-8.16, -1.546, 11.584], [-5.953, 2.811, 11.755], [-3.892, -7.174, 11.778], [-6.085, -8.543, 11.903], [-4.035, -1.178, 11.948], [-7.81, 4.61, 12.119], [-1.921, -2.577, 12.121], [-6.037, -2.722, 12.373], [-10.005, -3.245, 12.36], [-8.076, -7.05, 12.361], [-8.804, 0.36, 13.124], [-3.341, -5.859, 13.434], [-1.67, 1.122, 13.82], [-7.66, 2.671, 13.852], [-10.782, -6.31, 14.254], [-4.638, -0.289, 14.181], [-7.227, -4.522, 14.702], [-5.948, -7.12, 14.805], [-8.568, -1.947, 14.854], [-5.702, 2.087, 14.848], [-3.695, -2.752, 15.058], [-8.393, -6.748, 14.895], [-9.866, -4.125, 14.983], [-4.088, -9.424, 14.993], [-4.626, -4.923, 15.112], [-5.962, -2.377, 15.173], [-3.416, 2.006, 15.124], [-7.069, 0.138, 15.174], [-3.333, -7.322, 15.232], [-2.226, -0.598, 15.244], [-1.024, -2.658, 15.564], [-6.685, 3.636, 16.626], [-11.965, -5.256, 16.748], [-2.608, -3.931, 16.879], [-5.327, -8.44, 16.881], [-9.309, -0.734, 16.951], [-4.028, -1.438, 17.01], [-7.98, -3.337, 16.966], [-6.632, -5.846, 16.943], [-5.298, 1.128, 16.973], [-9.322, -5.587, 17.504], [-8.004, -8.021, 17.522], [-6.649, -1.093, 17.604], [-2.662, 0.803, 17.567], [-3.961, -6.13, 17.585], [-7.939, 1.379, 17.607], [-5.331, -3.671, 17.624], [-10.629, -3.01, 17.577], [-1.347, -1.608, 17.693], [-7.324, -4.59, 19.261], [-5.962, 2.413, 19.2], [-5.967, -7.133, 19.245], [-4.665, -0.142, 19.312], [-4.626, -9.688, 19.212], [-8.649, -2.03, 19.249], [-3.312, -2.715, 19.265], [-7.262, 4.927, 19.21], [-2.002, -5.22, 19.282], [-5.987, -2.377, 19.99], [-8.636, -6.804, 19.933], [-4.657, -4.923, 19.986], [-3.314, 2.1, 19.94], [-3.312, -7.457, 19.966], [-7.323, 0.185, 19.958], [-1.982, -0.447, 19.972], [-9.987, -4.27, 19.946], [-8.636, 2.716, 19.935], [-8.003, -3.323, 21.687], [-6.64, 3.678, 21.638], [-6.645, -5.865, 21.69], [-5.312, 1.138, 21.636], [-5.307, -8.387, 21.679], [-9.333, -0.782, 21.697], [-3.975, -1.42, 21.664], [-3.966, -10.927, 21.653], [-2.639, -3.966, 21.673], [-5.322, -3.638, 22.385], [-7.988, -8.064, 22.377], [-3.97, -6.179, 22.45], [-2.632, 0.831, 22.316], [-10.673, -3.008, 22.394], [-6.652, -1.108, 22.384], [-1.3, -1.734, 22.347], [-9.309, -5.532, 22.378], [-7.986, 1.465, 22.328]]}}], "notes_on_the_results": {"notes": ["in 1 of its 2 cells the two crystals have mixed, so the interface isn't abrupt: the barrier there is that of the mixed layer found, and not of the contact's own crystal and face, and the interface energy includes the heat of that reaction, as far as this thin cell and short search let it go", "the search could add or remove atoms at the chemical potentials given, as if from a reservoir, and the interface energy includes what that gained; had the two crystals been their only source, with pure elements left over or the alloy's proportions shifted, the same cells would give 1.35 J/m², or less if those elements reacted in turn"]}, "run_times": ["structure search with the learned potential PET-MAD, 8 runs (184 to 260 atoms): 770 to 1,572 s each on 16 vCPUs (AMD EPYC).", "r²SCAN relaxation in our DFT code, 2 runs (212 to 244 atoms): 421 to 915 s each on 60 vCPUs (AMD EPYC, Intel Xeon).", "r²SCAN single point in our DFT code (212 atoms): 939 s on 60 vCPUs (Intel Xeon).", "r²SCAN single point in our DFT code (244 atoms): 231 s on 60 vCPUs (AMD EPYC)."]}